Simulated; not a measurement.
{"step": "Hf(NH3)I3* → HfI3* + NH3*", "face": "HfN(100)", "about": "Part of a network of reactions for the thermal atomic layer deposition of HfN on itself. The slab was cut from the crystal at rev-vdW-DF2's lattice (a = 4.529 Å), and is 6.9 Å thick, with its lowest 50% of atoms held and Hf and N outermost. In rev-vdW-DF2 it had the lowest surface energy of 6 endings with the film's own formula, of 6 low-index faces that aren't polar, each in its smallest cell. In rev-vdW-DF2's tests of this slab with Cl, CO and an adatom, a finer k-mesh than the energies' moved an energy of adsorption by up to 0.02 eV (1.1%), a wider cell (where the site was the same) by 0.01 eV (0.6%), and more held layers by 0.07 eV (3.0%), where the percentages are of those energies' mean size. Its low work function can bring the program's warning of density in the vacuum, but 7.5 Å more vacuum moved the energies of NH₃, NH₂ and Br by at most 0.001 eV (0.1% of their binding). Vibrations are taken on a rigid slab, so by the reduced mass the stretch of a bond to one of its N, other than H's, can be a quarter or more too low.", "method": "Plane-wave PAW DFT in our DFT code. rev-vdW-DF2 made the structures and vibrations, from starts that learned potentials proposed, and r²SCAN+rVV10, optB88-vdW and RPBE are single points on those structures. optB88-vdW is close kin to rev-vdW-DF2, so their agreement shows little, and RPBE has no dispersion, so it binds large fragments too weakly. A star marks what is adsorbed. Each fragment is alone in its cell on a clean face, where a film that grows is crowded and rough. Energies are electronic, with no zero-point energy unless they say so. The slab is Hf40N40, with its lowest 40 atoms held, in a cell of 1.03 nm² by 25 Å, with a dipole correction. Its k-mesh is 2×2 shifted for structures and 3×3 for energies, which are extrapolated from a Gaussian smearing of 0.2 eV. Each energy had a search for lower electronic states. rev-vdW-DF2's also tested for a magnet, and the other methods have spin only where it found one. Wavenumbers are with the slab held still, so by the reduced mass the stretch of a bond to one of its atoms is too low, by up to about half where that atom is much the lighter. Reactants and products are each at their lowest found, and apart, from runs that aren't among those timed here. Atoms count as bonded within 1.22 times the sum of their covalent radii plus 0.1 Å, and hollows of different stacking aren't told apart.", "search": "The learned potential PET-MAD began 18 scans and 40 guesses with the bonds half made, and refined the lowest, which it also tried at 24 other places. Another learned potential climbed from 32 copies of the lowest tops. DFT tried 2 of the lowest paths, and a lower one may exist. Moves between sites and conformers are taken to be faster than the step. One calculator jumped between all these structures, which is the likely cause of any warning on its trajectory's energy.", "known_errors": ["Against 15 barriers of small molecules on Ru, Rh, Ir and NiAl, derived from measurements (three are those of functionals that match molecular beams, one of them RPBE), the mean absolute error was 0.41 eV (46% of the mean size) in rev-vdW-DF2, 0.50 (55%) in r²SCAN+rVV10, 0.35 (39%) in optB88-vdW and 0.16 (18%) in RPBE. On average rev-vdW-DF2 put the 7 from the gas 0.56 eV (77%) too low, the 5 splittings on the surface 0.29 eV (31%) too low and the 3 recombinations 0.28 eV (22%) too high. In rev-vdW-DF2, 29 differences between them of over 0.2 eV (0.87 on average) were 58% off, and 86% had the right sign. So rev-vdW-DF2 missed our pass mark (0.2 eV and 25%, with differences under 50% off and 85% right in sign). RPBE met it. Trends between faces are barely tested. No measured case had a halogen, a precursor or a large ligand, or was on Mo or a silicide.", "In all 26 whole reactions that were checked against tabulated enthalpies (of metal halides, carbonyls and RuO₄), all four methods put the way from the gaseous precursor to the film too far uphill, by a mean 1.6 to 1.9 eV a molecule (47% to 57% of the mean size). Their spread doesn't show this error, and how it's shared among the steps is unknown.", "A random 162 steps were searched again on PET-MAD alone, about three times as hard and from another seed. In rev-vdW-DF2 its top was over 0.1 eV lower (about 14% of a typical barrier) in 24, and that much higher in 11. Only 10 of the lower ones were converged saddles that lead to the products, and those were at most 0.5 eV lower.", "As a test of the program alone, VASP made r²SCAN+rVV10 single points on the same structures for 1099 steps of smaller fragments without spin. Its barriers differed from our DFT code's by a mean 0.004 eV (0.6% of their mean size), and by at most 0.03."], "outcome": "The top is a saddle that was converged on DFT's forces, with a negative curvature along its mode. DFT relaxations from its two sides gave the structures before and after it. Those could stop at 0.05 eV/Å, so either may be a shelf and no true minimum.", "top_above_the_reactants_eV": {"rev-vdW-DF2": 0.64, "r²SCAN+rVV10": 0.57, "optB88-vdW": 0.62, "RPBE": 0.71, "range": "0.14 eV, 22% of their mean size (0.07 eV without RPBE)"}, "reaction_energy_eV": {"rev-vdW-DF2": 0.03, "r²SCAN+rVV10": -0.05, "optB88-vdW": 0.03, "RPBE": 0.07, "range": "0.12 eV, of values near zero (0.08 eV without RPBE)", "signs": "differ, but only by RPBE's"}, "rates": {"about": "By transition-state theory, at kT/h over the highest in free energy of the top and the two sides, with no tunnelling, diffusion or count of equivalent paths. Where two fragments meet, a constant is per site, and is to be multiplied by both coverages. The adsorbate's atoms vibrate harmonically on a rigid slab, with imaginary modes and those under 50 cm⁻¹ raised to that, which understates the entropy of what is loosely bound.", "°C": [200, 300, 400], "forward": {"rev-vdW-DF2_zero_point_change_to_the_top_eV": -0.05, "rev-vdW-DF2_prefactor_over_the_top_at_300_°C_per_s": "5.1e+12", "log10_rate_constant_per_s": {"rev-vdW-DF2": [6.4, 7.5, 8.3], "r²SCAN+rVV10": [7.1, 8.1, 8.8], "optB88-vdW": [6.6, 7.7, 8.5], "RPBE": [5.7, 6.9, 7.8], "range": [1.4, 1.2, 1.0], "range_without_RPBE": [0.7, 0.6, 0.5]}}, "backward": {"rev-vdW-DF2_zero_point_change_to_the_top_eV": -0.03, "rev-vdW-DF2_prefactor_over_the_top_at_300_°C_per_s": "2.0e+12", "log10_rate_constant_per_s": {"rev-vdW-DF2": [6.2, 7.3, 8.0], "r²SCAN+rVV10": [6.0, 7.1, 7.9], "optB88-vdW": [6.3, 7.4, 8.1], "RPBE": [5.8, 7.0, 7.8], "range": [0.5, 0.4, 0.3], "range_without_RPBE": [0.3, 0.3, 0.2]}}}, "in_rev-vdW-DF2": {"apart": {"Hf(NH3)I3*": "Hf to 4 Hf and 1 N; I to 1 Hf (×3)", "HfI3*": "Hf to 4 Hf and 1 N; I to 1 Hf (×3)", "NH3*": "N to 1 Hf"}, "along_the_path": {"before": {"eV_against_the_top_on_the_structures_mesh": -0.44, "parting_Hf1–N5_Å": 2.47, "bonded": "Hf to 4 Hf and 1 N; I to 1 Hf (×3); N to 1 Hf"}, "top": {"eV_against_the_top_on_the_structures_mesh": 0.0, "parting_Hf1–N5_Å": 3.71, "bonded": "Hf to 4 Hf and 1 N; I to 1 Hf (×3); N to 1 Hf"}, "after": {"eV_against_the_top_on_the_structures_mesh": -0.9, "parting_Hf1–N5_Å": 4.7, "bonded": "Hf to 4 Hf and 1 N; I to 1 Hf (×3); N to 1 Hf"}}, "at_the_top": {"bonds_to_the_slab_Å": {"Hf1–N(s)": [2.1], "Hf1–Hf(s)": [3.06, 3.13, 3.14, 3.18], "I2–Hf(s)": [3.02], "I3–Hf(s)": [3.01], "I4–Hf(s)": [3.0], "N5–Hf(s)": [2.77]}, "own_bonds_Å": {"Hf1–I2": 2.86, "Hf1–I3": 2.84, "Hf1–I4": 2.95, "N5–H6": 1.03, "N5–H7": 1.03, "N5–H8": 1.03}, "bader_charge_e": -0.7, "bader_charges_e": {"Hf1": 1.22, "I2": -0.62, "I3": -0.62, "I4": -0.62, "N5": -1.1, "H6": 0.35, "H7": 0.37, "H8": 0.33}, "work_function_eV": {"clean": 2.87, "with_it": 3.46}, "d_band_centre_of_the_bonded_atoms_when_clean_eV": 1.44, "moment_of_the_cell_μB": 0.68, "largest_move_of_a_slab_atom_Å": 0.22, "wavenumbers_cm-1": "182i 28 35 43 56 65 78 81 82 113 117 123 141 150 160 172 345 455 1142 1554 1579 3217 3342 3388", "structure_Å": "Hf1 0.00 0.00 2.10; I2 -2.36 1.37 2.96; I3 2.54 -0.95 2.95; I4 -1.21 -2.56 2.93; N5 0.67 3.64 2.41; H6 1.40 3.09 2.87; H7 -0.22 3.36 2.84; H8 0.85 4.62 2.67; Hf(s) 1.03 2.21 0.06; Hf(s) 2.10 -0.93 -0.03; Hf(s) -2.03 1.12 -0.03; Hf(s) -1.00 -1.99 0.00; N(s) 0.04 0.10 -0.01"}}, "notes_on_the_results": {"doubts": ["The minimum just after the top lies 0.27 eV below the products apart, so the way back from there is that much higher."]}, "run_times": ["a search for a fragment's poses with the learned potential PET-MAD (88 atoms): 692 s on 16 vCPUs (AMD EPYC).", "a search for a step's saddles with the learned potential PET-MAD (88 atoms): 1,481 s on 16 vCPUs (AMD EPYC).", "rev-vdW-DF2 search for a saddle and its ends in our DFT code, with the learned potential PET-MAD choosing the steps (88 atoms): 9,872 s on 16 vCPUs (Intel Xeon).", "rev-vdW-DF2 relaxation of a slab in our DFT code (80 atoms): 41 s on 16 vCPUs (AMD EPYC).", "rev-vdW-DF2 single point on a slab in our DFT code, with a search for lower electronic states, 3 runs (80 to 88 atoms): 50 to 716 s each on 16 vCPUs (AMD EPYC, Intel Xeon).", "r²SCAN+rVV10 single point on a slab in our DFT code, with a search for lower electronic states, 2 runs (80 to 88 atoms): 185 to 2,101 s each on 16 vCPUs (AMD EPYC).", "optB88-vdW single point on a slab in our DFT code, with a search for lower electronic states, 2 runs (80 to 88 atoms): 68 to 600 s each on 16 vCPUs (AMD EPYC).", "RPBE single point on a slab in our DFT code, with a search for lower electronic states, 2 runs (80 to 88 atoms): 60 to 563 s each on 16 vCPUs (AMD EPYC, Intel Xeon).", "searches for saddles and their ends with a learned potential, and not DFT (88 atoms): 26 s on one shared H100.", "rev-vdW-DF2 force constants of an adsorbate by finite differences in our DFT code, 2 runs (88 atoms): 897 to 1,051 s each on 16 vCPUs (AMD EPYC)."]}